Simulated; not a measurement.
{"film": "amorphous Ga–Zn oxide (Ga:Zn = 1:2)", "defect": "an added O₂ molecule", "series": "O₂ molecules in amorphous Ga–Zn oxide (Ga:Zn = 1:2), from site to site", "method": "Plane-wave PAW DFT in our DFT code, at the one k-point (¼, ¼, ¼) and at the film's own fixed lattice. r²SCAN found the structures, with the middle of a smooth cutoff at 330 eV in the searches and then at 540 eV. HSE06, DD-PBE0 and HISS are single points at those structures, at 510 eV. DD-PBE0 has 1/ε∞ = 0.302 of exact exchange, by the film's calculated ε∞, and HISS is a double range-separated hybrid. An even number of electrons was relaxed without spin, and then tested for a lower magnetic state in r²SCAN, but not in the hybrids. \"HSE06, relaxed\" is no single point, but has each structure converged again in HSE06. At each charge DFT relaxed starting structures about the site. Where a first round of those gave a form of the wanted sort, with an even number of electrons, a learned potential proposed more. The lowest form of that sort was taken, which needn't be the lowest in the cell. Where hops were searched, it then settled, step by step, into any lower minimum that it reaches with its charge kept, either over less than 0.2 eV or, if that minimum is no hop away, by a way no higher than its lowest hop. The film wasn't annealed about it. The two added O stay bonded: as a molecule at 0, a superoxide at −1 and a peroxide at −2. Unlike other even forms, the molecule was relaxed with spin, as a triplet, and has to keep at least 1.4 of its spin of 2 on its own atoms. Two separate added O may lie lower, and so may the charge −4, as two oxide ions. The first starts lay within about 3.5 Å of the chosen O, and were followed wherever they relaxed to. No dispersion correction was added, which would lower a molecule's energy in the film. Its turning and rattling are treated as harmonic vibrations, which is crude in a wide void. A formation energy has the Fermi level at the same method's conduction edge, counts O from ½O₂ at rest, and has Kumagai and Oba's correction for a charge's images. A level (q/q′) is the Fermi level at which those charges' lowest forms tie. Unless they say otherwise, levels are counted from the same method's conduction edge in the perfect cell, with its atoms at rest, so a positive one is in the band. The valence edge is that cell's highest filled level, and a level under it means that the holes would rather be in the band. Two charges' forms may lie at different places, and what is calculated from both then includes the energy of that move. The edges are from a 2×2×2 mesh through Γ. Electrons that spread over more than a quarter of the atoms are the band's, and give no value. Atoms' charges and spins, lengths and harmonic wavenumbers are r²SCAN's, the last with all but the defect's own atoms held. A free energy adds the ideal gases, those atoms' modes and an O₂'s spin states, less the chosen O's three modes for each O of the film that those atoms include or replace, and no other change in the film's vibrations or edges. To see whether the glass itself had relaxed, each of r²SCAN's forms was undone and relaxed, which can miss a gain. A form one hop away wasn't, and may include one. It's the end of a hop that was recorded, and others may end lower. In, Ga and Zn count as bonded to O, F or N within 2.65, 2.35 and 2.5 Å, and to Cl within 0.35 more. Two anions are bonded within 2.1 Å, or 2.3 with Cl. A metal's count of O leaves out an added O₂. Its bond to O is broken or made if it passes that length by 0.15 Å on both sides. Coordinates are in Å from the middle of the defect's anions, or from the O that has most of a lone hole, as are a form's distances to the chosen site and to other forms. The film's change leaves out any atom that is added or taken out, with its bonds.", "film's_making": "The film is modelled by 7 cubic, periodic and stoichiometric cells of 156 atoms, with no surface and no hydrogen of their own. A learned potential cooled each from a melt, at 30 K/ps from 1,900 to 700 K, at no pressure. Most compositions were cooled more slowly, but those like this one then tend to crystallise. 1 more of this film's cells was dropped for beginning to crystallise. r²SCAN relaxed the cells to zero pressure, though a cube keeps a shear stress of about 1 GPa, and aged them: it put a vacancy (neutral, and +2) or a proton at each O, or a hydride beside each metal atom, relaxed, undid that and relaxed again, and kept any form that was over 0.04 eV lower with no O–O or metal–metal bond. A wider search can still find lower ones. A sputtered or ALD film isn't made so, and its structure may differ.", "known_errors": "At 30 sites of ten such defects in three compositions, r²SCAN's search was repeated with up to twice the starts and other random shakes. Of their 55 forms, 51 kept their energy within 0.05 eV. The other four differed by 0.3 to 0.5 eV (20 to 35% of r²SCAN's mean gap), two each way, so a search can miss a lower form. In cells four times as large, relaxed again in r²SCAN at the lower cutoff and with no new search, 55 formation energies moved by 0.13 eV, and 39 levels by 0.12 (root mean squares; both about 9% of that gap). Those of charged added O, of two holes and of two trapped electrons moved by up to 0.5. At the same structures, 16 r²SCAN levels differed in VASP by 0.04 eV, and 47 formation energies by 0.08 (root mean squares; 3 and 6% of that gap). From each method's conduction edge, 27 two-electron levels of added O, and of N, F or Cl in an O's place, lay on average 0.60 eV higher in r²SCAN than in the RPA with G₀W₀'s edge, and 0.42 higher in HSE06 (20 and 14% of G₀W₀'s gap). DD-PBE0's and HISS's differed from the RPA's by 2 and 4% of it (root mean squares).", "lab_check": "No energy or level of this defect in an amorphous film was compared with a measurement, so those and their trends with composition are unchecked. We found no sound measured energy of a peroxide of In, Ga or Zn. In crystals, the enthalpies of making Li₂O₂, SrO₂ and BaO₂ from their metals' oxides and O₂ were compared with measured ones, at 298 K and with r²SCAN's harmonic modes. HSE06's were too high by 0.29 eV for each added O (a root mean square; 49% of their size), which misses our bar of 0.2 eV, DD-PBE0's by 49%, HISS's by 41% and r²SCAN's by 27%. HSE06's changes between metals were off by 17% of the measured changes, within our bar of 50%. HSE06's gap of amorphous InGaZnO₄ is 21% under measured ones, and DD-PBE0's and HISS's are 8 to 9% over.", "cell": {"atoms": "Ga24 Zn48 O84", "side_Å": 12.56, "film's_density_g/cm³": 5.14}, "site": "cell 4, site 80, an O that was chosen beside its cell's widest void", "cell's_gap_eV": {"r²SCAN": 1.69, "HSE06": 2.92, "DD-PBE0": 4.14, "HISS": 3.82, "HSE06, relaxed": 2.95}, "calculated_static_permittivity_in_the_correction": 10.6, "charges": [{"charge": "0", "starting_structures": "28, of which 2 shared their charge with a band, or had another spin on the molecule", "it_is": "a triplet O₂ molecule", "bonds": ["O–O at 1.207 Å"], "its_anions": [{"atom": "O", "its_metals_(and_how_many_O_each_has)": "none", "Bader_charge_e": 0.0, "spin": 0.98}, {"atom": "O", "its_metals_(and_how_many_O_each_has)": "none", "Bader_charge_e": -0.06, "spin": 0.93}], "from_the_chosen_site_Å": 3.22, "film's_change": {"furthest_move": "O by 0.05 Å"}, "atoms_within_3.5_Å_xyz": "O 0.22 -0.41 -0.39; O -0.22 0.41 0.39; O -2.14 -1.97 0.83; Zn 0.45 0.38 2.97; O 0.61 -2.80 1.26; O 0.76 1.39 -2.79; O -2.35 1.77 -1.40; O 3.01 1.41 -0.03; O 2.32 0.29 2.39; Ga -0.92 -3.29 0.37; O 0.32 2.23 2.59; Zn 2.19 2.16 1.58; Ga -0.92 2.16 -2.57", "its_own_atoms'_wavenumbers_cm⁻¹": [1587, 140, 123, 94, 64, 48], "formation_energy_eV": {"r²SCAN": -0.11, "HSE06": 0.2, "DD-PBE0": 0.18, "HISS": 0.14, "HSE06, relaxed": 0.19}, "to_add_for_a_free_energy_eV": {"against": "0.2 bar of O₂", "100 °C": 0.55, "250 °C": 0.74}}, {"charge": "−1", "starting_structures": "14", "it_is": "a superoxide ion", "bonds": ["O–O at 1.329 Å"], "its_anions": [{"atom": "O", "its_metals_(and_how_many_O_each_has)": "Zn at 2.05 Å (3 O)", "Bader_charge_e": -0.37, "spin": 0.47}, {"atom": "O", "its_metals_(and_how_many_O_each_has)": "Zn at 2.16 Å (4 O)", "Bader_charge_e": -0.38, "spin": 0.49}], "from_the_chosen_site_Å": 3.04, "film's_change": {"furthest_move": "Zn by 0.46 Å"}, "its_own_atoms'_wavenumbers_cm⁻¹": [1171, 412, 282, 216, 143, 115], "highest_filled_Kohn–Sham_level,_where_it's_over_the_valence_edge_and_lies_at_the_defect,_from_the_conduction_edge_eV": {"r²SCAN": -0.5, "HSE06": -1.78, "DD-PBE0": -3.02, "HISS": -2.81, "HSE06, relaxed": -1.63}, "formation_energy_eV": {"r²SCAN": -0.45, "HSE06": -0.43, "DD-PBE0": -0.94, "HISS": -0.92, "HSE06, relaxed": -0.44}, "of_which_the_images'_correction_in_r²SCAN_eV": 0.15, "to_add_for_a_free_energy_eV": {"against": "0.2 bar of O₂", "100 °C": 0.68}}, {"charge": "−2", "starting_structures": "40", "it_is": "a peroxide ion", "bonds": ["O–O at 1.488 Å"], "its_anions": [{"atom": "O", "its_metals_(and_how_many_O_each_has)": "Zn at 2.08 Å (3 O), Zn at 2.11 Å (4 O), Zn at 2.17 Å (3 O)", "Bader_charge_e": -0.71}, {"atom": "O", "its_metals_(and_how_many_O_each_has)": "Ga at 1.91 Å (3 O), Zn at 2.16 Å (3 O)", "Bader_charge_e": -0.71}], "from_the_chosen_site_Å": 3.32, "film's_change": {"furthest_move": "Ga by 1.31 Å", "move_over_0.5_Å": "1 Ga, 4 O and 7 Zn", "bonds_broken": "2 Ga–O and 6 Zn–O", "bonds_made": "3 Zn–O"}, "atoms_within_3.5_Å_xyz": "O 0.46 0.58 -0.06; O -0.46 -0.58 0.06; Zn 1.46 -0.11 -1.75; Ga -2.30 -0.04 0.01; Zn -0.16 -1.41 2.03; Zn 2.32 0.18 0.98; Zn 0.44 2.21 1.29; O -0.44 0.38 2.62; O 2.84 -0.82 -0.63; O 1.83 -1.61 1.87; O -2.48 1.72 0.66; O -1.00 1.88 -2.32; O 0.23 -0.69 -3.08; O -2.84 -1.26 1.23; Ga -1.46 0.09 -3.02; O -2.87 -0.28 -1.74; Zn -1.61 2.87 -0.78; O 2.15 1.70 2.13", "its_own_atoms'_wavenumbers_cm⁻¹": [870, 477, 420, 323, 298, 227], "highest_filled_Kohn–Sham_level,_where_it's_over_the_valence_edge_and_lies_at_the_defect,_from_the_conduction_edge_eV": {"r²SCAN": -0.97, "HSE06": -2.19, "HSE06, relaxed": -2.17}, "formation_energy_eV": {"r²SCAN": -0.95, "HSE06": -1.15, "DD-PBE0": -2.2, "HISS": -2.2, "HSE06, relaxed": -1.2}, "of_which_the_images'_correction_in_r²SCAN_eV": 0.55, "to_add_for_a_free_energy_eV": {"against": "0.2 bar of O₂"}}], "between_the_charges'_forms_in_r²SCAN_Å": {"0 and −1": 1.1, "0 and −2": 2.1, "−1 and −2": 1.1}, "levels_from_the_conduction_edge_eV": {"(0/−2)": {"r²SCAN": -0.42, "HSE06": -0.68, "DD-PBE0": -1.19, "HISS": -1.17, "HSE06, relaxed": -0.69}, "(0/−1)": {"r²SCAN": -0.34, "HSE06": -0.62, "DD-PBE0": -1.13, "HISS": -1.06, "HSE06, relaxed": -0.63}, "(−1/−2)": {"r²SCAN": -0.5, "HSE06": -0.73, "DD-PBE0": -1.26, "HISS": -1.28, "HSE06, relaxed": -0.75}}, "correlation_energy_U,_the_second_electron's_level_less_the_first's_eV": {"r²SCAN": -0.16, "HSE06": -0.1, "DD-PBE0": -0.13, "HISS": -0.22, "HSE06, relaxed": -0.12}, "stablest_of_these_charges_at_the_conduction_edge,_before_any_hop": {"r²SCAN": "−2", "HSE06": "−2", "DD-PBE0": "−2", "HISS": "−2", "HSE06, relaxed": "−2"}, "those_methods_agree_on_it": true, "notes": ["At charge −2, the film doesn't go back once the defect is undone, but in r²SCAN stays 0.18 eV over where it began."], "note_on_the_runs": "A run of rough relaxations has up to four, with the time of all and the steps of the longest.", "run_times": ["rough r²SCAN relaxations of a search, in our DFT code, 7 runs (158 atoms): 541 to 2,169 s each on 8 vCPUs (AMD EPYC, Intel Xeon).", "rough r²SCAN relaxations of a search, in our DFT code, 29 runs (156 to 158 atoms): 64 to 1,990 s each on 4 vCPUs (AMD EPYC, Intel Xeon).", "relaxations with a learned potential, and not DFT, 2 runs (158 atoms): 6 to 7 s each on one shared H100.", "r²SCAN relaxation and single point, in our DFT code (158 atoms): 976 s on 16 vCPUs (Intel Xeon).", "single points in HSE06, DD-PBE0, HISS, with the search for lower states, in our DFT code, 4 runs (156 to 158 atoms): 38 to 121 s each on one H100.", "HSE06 relaxation and single point, in our DFT code, 4 runs (156 to 158 atoms): 20 to 62 s each on one H100.", "r²SCAN force constants by finite differences, in our DFT code, 4 runs (156 to 158 atoms): 308 to 1,917 s each on 8 vCPUs (AMD EPYC, Intel Xeon).", "r²SCAN relaxation and single point, in our DFT code, 4 runs (156 to 158 atoms): 175 to 1,398 s each on 8 vCPUs (AMD EPYC, Intel Xeon).", "the molecule O₂ in each method, in our DFT code (2 atoms): 43 s on one H200.", "single points in r²SCAN, HSE06, DD-PBE0, HISS, with the search for lower states, in our DFT code (156 atoms): 116 s on one H100.", "single points in HSE06, with the search for lower states, in our DFT code (156 atoms): 33 s on one H100."]}